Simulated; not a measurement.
{"formula": "CsTl2MoCl6", "space_group": "P2_1/c", "property": "magnetic ground state among collinear orders", "method": {"name": "r²SCAN+U+rVV10 (U = 2.7 eV on Mo)", "program": "dft", "known_error": "On oxides and halides with a U in our tests, it told rightly whether a magnet has a net moment or is an antiferromagnet in 158 of 184, missed measured ordered moments by 0.3 μB on average, and gave an order to 10 of 11 that really have none. Its competing phases and elements may have used any of our builds. Put on one zero, their energies agreed within 0.13 meV per atom in nine of ten, but about one magnetic run in fifty ended in another state."}, "notes": ["The moments are spins alone, and a site's is that within a sphere whose radius is about 0.4 of its atom's shortest bond. That holds only a third to three quarters of a 4d or 5d ion's spin.", "The values with spin–orbit coupling rest on a further run, with no atom moved and the spins started along c. All the others leave it out."], "caution": "Some of these results are doubtful; see the notes after them.", "values": {"magnetic_order": "ferromagnetic", "kind_of_order_is_decided_in_this_method": false, "net_moment_μB_per_formula_unit": 3.0, "magnetisation_T": 0.11, "site_moments_μB": {"Mo": 2.15}, "with_spin_orbit": {"sizes_of_spin_moments_μB": {"Mo": 2.15}, "net_spin_moment_μB_per_formula_unit": 3.0}, "without_it_on_the_same_k_points": {"sizes_of_spin_moments_μB": {"Mo": 2.15}, "net_spin_moment_μB_per_formula_unit": 3.0}, "list_of_orders": [{"order": "parallel spins", "energy_meV_per_magnetic_atom": 0}, {"order": "spins opposed in all of the Mo–Mo pairs at 7.05 Å and none at 7.28 Å", "energy_meV_per_magnetic_atom": 0.1}, {"order": "spins opposed in none of the Mo–Mo pairs at 7.05 Å and half at 7.28 Å", "energy_meV_per_magnetic_atom": 0.3}, {"order": "spins opposed in none of the Mo–Mo pairs at 7.05 Å and all at 7.28 Å", "energy_meV_per_magnetic_atom": 0.4}]}, "structure": {"cell": {"a": 7.049, "b": 8.542, "c": 11.782, "beta": 120.51}, "sites": [["Cs", "2a", 0, 0, 0], ["Tl", "4e", 0.2073, 0.0656, 0.742], ["Mo", "2d", 0.5, 0, 0.5], ["Cl", "4e", 0.1745, 0.1447, 0.4722], ["Cl", "4e", 0.2608, 0.7291, 0.8867], ["Cl", "4e", 0.4422, 0.1079, 0.29]], "relaxed_in": "r²SCAN+U+rVV10 (U = 2.7 eV on Mo)", "starting_structure": "a calculated one from the Alexandria database"}, "ground_state": {"method": "r²SCAN+U+rVV10", "program": "dft", "energy_above_hull_meV_per_atom": 31}, "notes_on_the_results": {"notes": ["By their coarse meshes of k-points, the list's energies can be several meV off.", "The magnetic order is undecided, since the lowest states are too close to rank with confidence. One of them has opposed spins and no net moment, and the values are for another. The spins lie 7.0 Å or more apart and hardly couple, so they would be paramagnetic at all but the lowest temperatures.", "This is the lowest state found from 12 collinear starts. The list's distances and energies, per Mo, are from rougher runs with fewer k-points, on the structure relaxed from parallel spins. With the full k-points, and relaxed only where that promised a gain, the best other state lies 0.1 meV per Mo higher. The gap depends on the order: in r²SCAN+U+rVV10 and on the same k-points, another state, with opposed spins and no net moment, has a gap that is 0.25 eV wider. In the rougher runs, an opposed order at +0.4 meV per Mo has a gap in r²SCAN+U+rVV10 that is 0.31 eV wider than parallel spins'. The list leaves out further states, from +0.6 up.", "The gap in r²SCAN+U+rVV10 may be too narrow, but a U on Mo or W can also open a gap in a crystal that is really a metal."]}}